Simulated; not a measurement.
{"subject": "A step of wet etching: the Si–O bond of SiF₃–OSi(OH)₂F, attacked in water by OH⁻, with 3 further water molecules", "context": "The cluster is a free molecule that stands for one site of SiO₂, with no lattice to hold it. The etchant is met in TMAH, KOH and ammonia baths. Clusters and etchants are crossed systematically, so this needn't be a workable etch, and one step's rate isn't a film's etch rate.", "cluster_smiles": "O[Si](O)(F)[O:2][Si:1](F)(F)F", "etchant_smiles": "[OH-:3]", "numbered_atoms": "1 is the centre, 2 leaves it, and 3 or an atom like it attacks. Protons on N, O, S and halogens are free to move, so the names are of the starting forms.", "total_charge": -1, "method": {"search": "A learned potential (OrbMol-v2), with a correction for the solvent that we fitted to DFT, searched at random for the complexes, intermediates and saddles, with protons passing directly or by way of the other molecules. It kept only paths on which the named etchant breaks the named bond, though a water may bind the centre too, and which leave the cluster's other bonds whole. So an attack by another of the molecules, on another bond or on a capping group may be faster. Most of that search ran on a quicker network that we taught to copy the potential, which then refined the lowest. All structures are closed shells, so no path by way of radicals, or of the solid's own electrons and holes, was searched.", "structures_and_vibrations": "B3LYP-D4 in PySCF, in a C-PCM continuum of water with SMD's radii (but at least 2 Å for metals), then converged the lowest candidates, followed each saddle downhill to both its ends by relaxations in short steps, and gave the vibrations, by differences of its forces. Its basis is def2-SVP on H to F, and def2-TZVP on heavier atoms without the main groups' f functions, with diffuse functions on N, chalcogens and halogens. Every structure, vibration and energy here is from DFT or beyond. ", "energies": "Final energies are single points by PySCF, in the def2-TZVPD basis with density fitting, in SMD's continuum of water at 25 °C, with SMD18's radii for Br and I and at least 2 Å for each metal. Elements past Kr have def2's scalar-relativistic core potentials, and there is no other relativity, no spin–orbit coupling and no counterpoise correction. The second continuum is C-PCM, with 1.2 times the van der Waals radii (1.32 Å for H, and at least 2.4 Å for metals) and no surface tensions. The values in a vacuum are on the same structures. There most ions with two or more negative charges don't bind their last electrons, which only the basis holds in. CCSD(T) is a composite estimate of its basis limit in a vacuum, with ωB97M-V's solvation energy added: Hartree–Fock in quadruple zeta, MP2's correlation extrapolated from triple and quadruple zeta (both by PySCF), and Psi4's DLPNO-CCSD(T) less its local MP2 in triple zeta, with its normal cut-offs, but for a tight one on pairs and looser ones on triples. The bases are jun-cc-pV(n+d)Z for H, B to F and Al to Cl, cc-pwCVnZ for the d block, and aug-cc-pwCVnZ less its highest diffuse shell for the heavier p block, with core potentials from Cu on. The d block's outer cores and the heavier p block's d shells are correlated, and other cores are frozen. On 14 small reactions of ours, the local approximation was 0.014 eV (0.6% of their mean size) from canonical CCSD(T) on average, and at most 0.04 eV (3%), and bound every complex a little too weakly.", "charges_and_bond_orders": "Charges, Wiberg's bond orders (both in intrinsic atomic orbitals) and frontier levels are ωB97M-V's in SMD. Atoms are numbered by their lines in that point's own structure, and angles are in degrees.", "free_energies": "A free energy adds to each method's energy the zero-point and thermal terms of a rigid rotor and harmonic oscillator, with Grimme's free-rotor entropy for soft modes, at 1 mol/L. Each state is the lowest arrangement that was found for it, with no symmetry number or entropy of conformers, so values are for one bond. Changes of conformer and of hydrogen bonds, the moves of protons away from an intermediate's centre or within the reactants' and products' complexes, and a metal's uptake of water are all taken to be fast.", "barriers_and_rates": "The barrier is the largest rise in free energy along the path, from the separate reactants, their complex, or any intermediate that is reached before that rise's top. B3LYP-D4, with estimated thermal terms, judges which minima off the path are so reached. But where such a minimum seemed deep enough to raise the barrier, and its way in lay within about 30 kJ/mol of that top, ωB97M-V at 25 °C settles it for all methods. Every method's barrier is along the path that is lowest by ωB97M-V, which needn't be its own lowest. Rates are Eyring's, with no tunnelling or recrossing. The continuum is that of pure water at 25 °C at every temperature, which is a rough stand-in for a hot or concentrated bath, and its own entropy is counted in the energy. Bringing molecules together costs a gas's entropy here, so a barrier from the separate reactants probably grows too fast with temperature, by roughly 15 kJ/mol in 100 K, and these rates give no reliable activation energy."}, "known_errors": "These calculations missed their check against measurements, in every method. On 31 measured rates of molecules in water, ωB97M-V's barriers are 13 kJ/mol (17%) off on average, which is over a hundredfold in rate. It orders 49 of 53 clearly different pairs of molecules' rates rightly, but its differences are about as far off as the measured ones are large. Against 19 etch rates of Si, Ge and their compounds, each taken as one site's barrier, it's 27 kJ/mol (30%) off, and orders only 16 of 21 clear pairs rightly, so it doesn't predict selectivities. Its 22 activation energies are 30 kJ/mol (51%) too low on average. No molecule tested an oxidation, fluoride's attack on Si, or any bond of Si or Ge but Si–O, and nothing tested HfO₂, ZrO₂, a low-k film or any III–V compound but AlN. For Si–O bonds, ωB97M-V's barriers are 13 kJ/mol (19%) too high on average for four methylsiloxanes with H₃O⁺ and OH⁻, but 30 (30%) too low against six etch rates of silica. Water's own path also runs in such a bath, so a barrier above water's doesn't mean that this etchant slows the step. In our own tests, three new searches in place of the one, with an earlier and less thorough way of following them up, moved 102 barriers by 4 kJ/mol (6%) on average, 13 of them by over 10, and by at most 26. Converging and vibrating the structures again in a triple-zeta basis on every atom moved 21 smaller cases' barriers by 1.2 kJ/mol (1.4%) on average, and by at most 4. The forces leave out the grid's response. Adding it, on a finer grid, moved 34 structures' free energies by 0.3 kJ/mol on average (0.4% of a typical barrier), and by at most 3.", "separate_reactants": {"about": "The zero of every level is the cluster alone at 1 mol/L, and the etchant together with its waters at 1 mol/L, each in the continuum.", "cluster": {"centre": "Si6", "centre's_charge": 2.17, "centre's_neighbours": [{"atoms": "Si6–O5", "group": "O(Si), which leaves", "length_ang": 1.58, "bond_order": 0.77, "charge": -1.03, "hydrogen_bonds_accepted": 0}, {"atoms": "Si6–F7", "group": "F", "length_ang": 1.582, "bond_order": 0.67, "charge": -0.56, "hydrogen_bonds_accepted": 0, "angle_from_the_leaving_atom": 112}, {"atoms": "Si6–F8", "group": "F", "length_ang": 1.582, "bond_order": 0.67, "charge": -0.56, "hydrogen_bonds_accepted": 0, "angle_from_the_leaving_atom": 112}, {"atoms": "Si6–F9", "group": "F", "length_ang": 1.581, "bond_order": 0.67, "charge": -0.56, "hydrogen_bonds_accepted": 0, "angle_from_the_leaving_atom": 111}], "highest_filled_eV": -12.473, "lowest_empty_eV": 0.453, "imaginary_modes_counted_as_real_per_cm": ["12i"]}, "etchant_with_its_waters": {"molecules": "OH⁻ + 3 H₂O", "highest_filled_eV": -9.85}}, "mechanism": "associative: the centre takes a new group, and the bond breaks afterwards", "lowest_path_found": [{"point": "the reactants' complex", "molecules": "Si₂HO₃F₄⁻ + 4 H₂O", "free_energy_at_25_C_kJ_per_mol": {"ωB97M-V": -33.5, "PBE0-D3(BJ)": -35.3, "r²SCAN-D4": -38.5, "LC-ωPBE-D3(BJ)": -27.9, "ωB97M-V in C-PCM": -35.8}, "energy_without_thermal_terms_by_ωB97M-V_kJ_per_mol": -118.1, "centre": "Si6", "centre's_charge": 2.14, "centre's_neighbours": [{"atoms": "Si6–O5", "group": "O(Si), which leaves", "length_ang": 1.569, "bond_order": 0.83, "charge": -1.02, "hydrogen_bonds_accepted": 0}, {"atoms": "Si6–F7", "group": "F", "length_ang": 1.587, "bond_order": 0.66, "charge": -0.57, "hydrogen_bonds_accepted": 0, "angle_from_the_leaving_atom": 113}, {"atoms": "Si6–F8", "group": "F", "length_ang": 1.59, "bond_order": 0.65, "charge": -0.56, "hydrogen_bonds_accepted": 0, "angle_from_the_leaving_atom": 113}, {"atoms": "Si6–F9", "group": "F", "length_ang": 1.586, "bond_order": 0.66, "charge": -0.57, "hydrogen_bonds_accepted": 0, "angle_from_the_leaving_atom": 112}]}, {"point": "saddle 1", "what": "Between the two ends of its descents, Si6–O10 forms.", "unstable_mode_per_cm": "23i", "that_mode_mostly_changes": ["Si6–O10"], "free_energy_at_25_C_kJ_per_mol": {"ωB97M-V": -28.6, "PBE0-D3(BJ)": -23.5, "r²SCAN-D4": -30.6, "LC-ωPBE-D3(BJ)": -18.8, "ωB97M-V in C-PCM": -34.6}, "energy_without_thermal_terms_by_ωB97M-V_kJ_per_mol": -115.1, "centre": "Si6", "centre's_charge": 2.11, "centre's_neighbours": [{"atoms": "Si6–O5", "group": "O(Si), which leaves", "length_ang": 1.578, "bond_order": 0.8, "charge": -1.03, "hydrogen_bonds_accepted": 0}, {"atoms": "Si6–F7", "group": "F", "length_ang": 1.588, "bond_order": 0.65, "charge": -0.57, "hydrogen_bonds_accepted": 0, "angle_from_the_leaving_atom": 117}, {"atoms": "Si6–F8", "group": "F", "length_ang": 1.588, "bond_order": 0.65, "charge": -0.57, "hydrogen_bonds_accepted": 0, "angle_from_the_leaving_atom": 115}, {"atoms": "Si6–F9", "group": "F", "length_ang": 1.604, "bond_order": 0.63, "charge": -0.58, "hydrogen_bonds_accepted": 0, "angle_from_the_leaving_atom": 107}, {"atoms": "Si6–O10", "group": "OH₂", "length_ang": 2.743, "bond_order": 0.09, "charge": -0.81, "hydrogen_bonds_accepted": 0, "angle_from_the_leaving_atom": 82}]}, {"point": "intermediate 1", "what": "an adduct", "molecules": "Si₂H₃O₄F₄⁻ + 3 H₂O", "free_energy_at_25_C_kJ_per_mol": {"ωB97M-V": -37.5, "PBE0-D3(BJ)": -35.9, "r²SCAN-D4": -43.1, "LC-ωPBE-D3(BJ)": -33.9, "ωB97M-V in C-PCM": -41.9}, "energy_without_thermal_terms_by_ωB97M-V_kJ_per_mol": -132.6, "centre": "Si6", "centre's_charge": 2.04, "centre's_neighbours": [{"atoms": "Si6–O5", "group": "O(Si), which leaves", "length_ang": 1.624, "bond_order": 0.72, "charge": -1.03, "hydrogen_bonds_accepted": 0}, {"atoms": "Si6–F7", "group": "F", "length_ang": 1.629, "bond_order": 0.6, "charge": -0.6, "hydrogen_bonds_accepted": 0, "angle_from_the_leaving_atom": 119}, {"atoms": "Si6–F8", "group": "F", "length_ang": 1.628, "bond_order": 0.6, "charge": -0.6, "hydrogen_bonds_accepted": 0, "angle_from_the_leaving_atom": 118}, {"atoms": "Si6–F9", "group": "F", "length_ang": 1.668, "bond_order": 0.55, "charge": -0.63, "hydrogen_bonds_accepted": 0, "angle_from_the_leaving_atom": 95}, {"atoms": "Si6–O10", "group": "OH₂", "length_ang": 1.877, "bond_order": 0.42, "charge": -0.73, "hydrogen_bonds_accepted": 0, "angle_from_the_leaving_atom": 94}]}, {"point": "saddle 2", "what": "Between the two ends of its descents, H17 moves from O11 to O3 and H19 moves from O12 to O11.", "unstable_mode_per_cm": "780i", "that_mode_mostly_changes": ["O12–H19", "O11–H19"], "free_energy_at_25_C_kJ_per_mol": {"ωB97M-V": -37.0, "PBE0-D3(BJ)": -40.1, "r²SCAN-D4": -49.8, "LC-ωPBE-D3(BJ)": -37.6, "ωB97M-V in C-PCM": -41.6}, "energy_without_thermal_terms_by_ωB97M-V_kJ_per_mol": -119.4, "centre": "Si6", "centre's_charge": 2.02, "centre's_neighbours": [{"atoms": "Si6–O5", "group": "O(Si), which leaves", "length_ang": 1.643, "bond_order": 0.69, "charge": -1.04, "hydrogen_bonds_accepted": 0}, {"atoms": "Si6–F7", "group": "F", "length_ang": 1.644, "bond_order": 0.59, "charge": -0.61, "hydrogen_bonds_accepted": 0, "angle_from_the_leaving_atom": 117}, {"atoms": "Si6–F8", "group": "F", "length_ang": 1.684, "bond_order": 0.54, "charge": -0.64, "hydrogen_bonds_accepted": 0, "angle_from_the_leaving_atom": 94}, {"atoms": "Si6–F9", "group": "F", "length_ang": 1.642, "bond_order": 0.58, "charge": -0.61, "hydrogen_bonds_accepted": 0, "angle_from_the_leaving_atom": 116}, {"atoms": "Si6–O12", "group": "OH", "length_ang": 1.791, "bond_order": 0.51, "charge": -0.81, "hydrogen_bonds_accepted": 1, "angle_from_the_leaving_atom": 96}], "other_changing_bonds": [{"atoms": "O3–H17", "length_ang": 1.373, "bond_order": 0.28}, {"atoms": "O11–H17", "length_ang": 1.09, "bond_order": 0.56}, {"atoms": "O11–H19", "length_ang": 1.181, "bond_order": 0.45}, {"atoms": "O12–H19", "length_ang": 1.241, "bond_order": 0.39}]}, {"point": "intermediate 2", "what": "an adduct", "molecules": "Si₂H₃O₄F₄⁻ + 3 H₂O", "free_energy_at_25_C_kJ_per_mol": {"ωB97M-V": -98.0, "PBE0-D3(BJ)": -91.1, "r²SCAN-D4": -95.6, "LC-ωPBE-D3(BJ)": -93.6, "ωB97M-V in C-PCM": -104.1}, "energy_without_thermal_terms_by_ωB97M-V_kJ_per_mol": -183.4, "centre": "Si6", "centre's_charge": 2.01, "centre's_neighbours": [{"atoms": "Si6–O5", "group": "O(Si), which leaves", "length_ang": 1.659, "bond_order": 0.66, "charge": -1.03, "hydrogen_bonds_accepted": 0}, {"atoms": "Si6–F7", "group": "F", "length_ang": 1.695, "bond_order": 0.51, "charge": -0.64, "hydrogen_bonds_accepted": 0, "angle_from_the_leaving_atom": 93}, {"atoms": "Si6–F8", "group": "F", "length_ang": 1.727, "bond_order": 0.48, "charge": -0.62, "hydrogen_bonds_accepted": 1, "angle_from_the_leaving_atom": 90}, {"atoms": "Si6–F9", "group": "F", "length_ang": 1.638, "bond_order": 0.6, "charge": -0.6, "hydrogen_bonds_accepted": 0, "angle_from_the_leaving_atom": 118}, {"atoms": "Si6–O10", "group": "OH", "length_ang": 1.674, "bond_order": 0.69, "charge": -0.89, "hydrogen_bonds_accepted": 1, "angle_from_the_leaving_atom": 121}]}, {"point": "saddle 3", "what": "Between the two ends of its descents, Si6–O11 forms.", "unstable_mode_per_cm": "42i", "that_mode_mostly_changes": ["Si6–O11"], "free_energy_at_25_C_kJ_per_mol": {"ωB97M-V": -59.6, "PBE0-D3(BJ)": -48.1, "r²SCAN-D4": -55.6, "LC-ωPBE-D3(BJ)": -51.8, "ωB97M-V in C-PCM": -68.1}, "energy_without_thermal_terms_by_ωB97M-V_kJ_per_mol": -154.1, "centre": "Si6", "centre's_charge": 1.98, "centre's_neighbours": [{"atoms": "Si6–O5", "group": "O(Si), which leaves", "length_ang": 1.707, "bond_order": 0.59, "charge": -1.04, "hydrogen_bonds_accepted": 0}, {"atoms": "Si6–F7", "group": "F", "length_ang": 1.695, "bond_order": 0.53, "charge": -0.64, "hydrogen_bonds_accepted": 0, "angle_from_the_leaving_atom": 166}, {"atoms": "Si6–F8", "group": "F", "length_ang": 1.678, "bond_order": 0.54, "charge": -0.63, "hydrogen_bonds_accepted": 0, "angle_from_the_leaving_atom": 90}, {"atoms": "Si6–F9", "group": "F", "length_ang": 1.65, "bond_order": 0.56, "charge": -0.62, "hydrogen_bonds_accepted": 0, "angle_from_the_leaving_atom": 98}, {"atoms": "Si6–O10", "group": "OH", "length_ang": 1.717, "bond_order": 0.62, "charge": -0.89, "hydrogen_bonds_accepted": 1, "angle_from_the_leaving_atom": 89}, {"atoms": "Si6–O11", "group": "OH₂", "length_ang": 2.521, "bond_order": 0.13, "charge": -0.73, "hydrogen_bonds_accepted": 1, "angle_from_the_leaving_atom": 85}]}, {"point": "intermediate 3", "what": "an adduct", "molecules": "Si₂H₅O₅F₄⁻ + 2 H₂O", "free_energy_at_25_C_kJ_per_mol": {"ωB97M-V": -69.9, "PBE0-D3(BJ)": -57.2, "r²SCAN-D4": -66.7, "LC-ωPBE-D3(BJ)": -64.6, "ωB97M-V in C-PCM": -75.1}, "energy_without_thermal_terms_by_ωB97M-V_kJ_per_mol": -166.4, "centre": "Si6", "centre's_charge": 1.94, "centre's_neighbours": [{"atoms": "Si6–O5", "group": "O(Si), which leaves", "length_ang": 1.731, "bond_order": 0.55, "charge": -1.04, "hydrogen_bonds_accepted": 0}, {"atoms": "Si6–F7", "group": "F", "length_ang": 1.705, "bond_order": 0.51, "charge": -0.65, "hydrogen_bonds_accepted": 0, "angle_from_the_leaving_atom": 172}, {"atoms": "Si6–F8", "group": "F", "length_ang": 1.714, "bond_order": 0.49, "charge": -0.62, "hydrogen_bonds_accepted": 1, "angle_from_the_leaving_atom": 95}, {"atoms": "Si6–F9", "group": "F", "length_ang": 1.697, "bond_order": 0.52, "charge": -0.65, "hydrogen_bonds_accepted": 0, "angle_from_the_leaving_atom": 91}, {"atoms": "Si6–O10", "group": "OH₂", "length_ang": 1.943, "bond_order": 0.36, "charge": -0.7, "hydrogen_bonds_accepted": 0, "angle_from_the_leaving_atom": 86}, {"atoms": "Si6–O11", "group": "OH", "length_ang": 1.752, "bond_order": 0.57, "charge": -0.9, "hydrogen_bonds_accepted": 1, "angle_from_the_leaving_atom": 90}]}, {"point": "saddle 4", "what": "Between the two ends of its descents, Si6–O5 breaks, H20 moves from O10 to O12, H21 moves from O13 to O5 and H22 moves from O12 to O13.", "unstable_mode_per_cm": "484i", "that_mode_mostly_changes": ["O12–H22", "O13–H22"], "free_energy_at_25_C_kJ_per_mol": {"ωB97M-V": -27.9, "PBE0-D3(BJ)": -21.9, "r²SCAN-D4": -36.7, "LC-ωPBE-D3(BJ)": -28.2, "ωB97M-V in C-PCM": -25.1}, "energy_without_thermal_terms_by_ωB97M-V_kJ_per_mol": -115.2, "centre": "Si6", "centre's_charge": 1.92, "centre's_neighbours": [{"atoms": "Si6–O5", "group": "O(Si), which leaves", "length_ang": 1.867, "bond_order": 0.43, "charge": -1.0, "hydrogen_bonds_accepted": 1}, {"atoms": "Si6–F7", "group": "F", "length_ang": 1.72, "bond_order": 0.47, "charge": -0.64, "hydrogen_bonds_accepted": 0, "angle_from_the_leaving_atom": 88}, {"atoms": "Si6–F8", "group": "F", "length_ang": 1.697, "bond_order": 0.5, "charge": -0.65, "hydrogen_bonds_accepted": 0, "angle_from_the_leaving_atom": 89}, {"atoms": "Si6–F9", "group": "F", "length_ang": 1.712, "bond_order": 0.5, "charge": -0.66, "hydrogen_bonds_accepted": 0, "angle_from_the_leaving_atom": 179}, {"atoms": "Si6–O10", "group": "OH", "length_ang": 1.776, "bond_order": 0.54, "charge": -0.86, "hydrogen_bonds_accepted": 1, "angle_from_the_leaving_atom": 89}, {"atoms": "Si6–O11", "group": "OH", "length_ang": 1.775, "bond_order": 0.56, "charge": -0.9, "hydrogen_bonds_accepted": 1, "angle_from_the_leaving_atom": 90}], "other_changing_bonds": [{"atoms": "O5–H21", "length_ang": 1.492, "bond_order": 0.19}, {"atoms": "O10–H20", "length_ang": 1.493, "bond_order": 0.21}, {"atoms": "O12–H20", "length_ang": 1.041, "bond_order": 0.63}, {"atoms": "O12–H22", "length_ang": 1.273, "bond_order": 0.36}, {"atoms": "O13–H21", "length_ang": 1.04, "bond_order": 0.63}, {"atoms": "O13–H22", "length_ang": 1.154, "bond_order": 0.47}]}, {"point": "the products' complex", "molecules": "SiH₂O₂F₃⁻ + SiH₃O₃F + 2 H₂O", "free_energy_at_25_C_kJ_per_mol": {"ωB97M-V": -90.5, "PBE0-D3(BJ)": -84.7, "r²SCAN-D4": -89.5, "LC-ωPBE-D3(BJ)": -85.8, "ωB97M-V in C-PCM": -94.5}, "energy_without_thermal_terms_by_ωB97M-V_kJ_per_mol": -179.8, "centre": "Si6", "centre's_charge": 2.0, "centre's_neighbours": [{"atoms": "Si6–O5", "group": "OH(Si), which leaves", "length_ang": 4.995, "bond_order": 0, "charge": -0.95, "hydrogen_bonds_accepted": 0}, {"atoms": "Si6–F7", "group": "F", "length_ang": 1.706, "bond_order": 0.48, "charge": -0.61, "hydrogen_bonds_accepted": 1}, {"atoms": "Si6–F8", "group": "F", "length_ang": 1.639, "bond_order": 0.59, "charge": -0.6, "hydrogen_bonds_accepted": 0}, {"atoms": "Si6–F9", "group": "F", "length_ang": 1.704, "bond_order": 0.51, "charge": -0.65, "hydrogen_bonds_accepted": 0}, {"atoms": "Si6–O10", "group": "OH", "length_ang": 1.677, "bond_order": 0.68, "charge": -0.88, "hydrogen_bonds_accepted": 1}, {"atoms": "Si6–O13", "group": "OH", "length_ang": 1.672, "bond_order": 0.69, "charge": -0.88, "hydrogen_bonds_accepted": 1}]}], "barrier": {"at_25_C_kJ_per_mol": {"ωB97M-V": 70.2, "PBE0-D3(BJ)": 69.2, "r²SCAN-D4": 58.8, "LC-ωPBE-D3(BJ)": 65.4, "ωB97M-V in C-PCM": 79.0}, "range_over_the_methods_kJ_per_mol": 20.2, "that_range_as_percent_of_ωB97M-V's_barrier": 29, "by_ωB97M-V_it_runs": "from intermediate 2 to saddle 4", "its_parts_by_ωB97M-V_kJ_per_mol": {"energy_in_a_vacuum": 108.4, "the_continuum": -40.2, "zero_point_energy": -8.1, "thermal_enthalpy": -7.1, "minus_T_times_entropy": 17.2}, "the_same_rise_by_the_structures'_B3LYP-D4_kJ_per_mol": 74.4}, "rates": [{"celsius": 25, "barrier_by_ωB97M-V_kJ_per_mol": 70.2, "log10_of_the_rate_per_second_with_1_mol_per_L_of_etchant": {"ωB97M-V": 0.5, "PBE0-D3(BJ)": 0.7, "r²SCAN-D4": 2.5, "LC-ωPBE-D3(BJ)": 1.3, "ωB97M-V in C-PCM": -1.0}, "log10_of_the_dilute_rate_constant_from_the_separate_reactants_by_ωB97M-V_L_per_mol_s": "so high that the reactants' meeting would limit it"}, {"celsius": 80, "barrier_by_ωB97M-V_kJ_per_mol": 72.8, "log10_of_the_rate_per_second_with_1_mol_per_L_of_etchant": {"ωB97M-V": 2.1, "PBE0-D3(BJ)": 2.2, "r²SCAN-D4": 3.8, "LC-ωPBE-D3(BJ)": 2.8, "ωB97M-V in C-PCM": 0.8}}], "another_path": {"mechanism": "associative: the centre takes a new group, and the bond breaks afterwards", "points": ["the reactants' complex", "saddle 1", "intermediate 1", "saddle 2", "intermediate 2", "saddle 3", "intermediate 3", {"point": "saddle 5", "what": "Between the two ends of its descents, H18 moves from O12 to O13 and H19 moves from O10 to O12.", "unstable_mode_per_cm": "366i", "that_mode_mostly_changes": ["O12–H18", "O13–H18"], "free_energy_at_25_C_kJ_per_mol": {"ωB97M-V": -29.2, "PBE0-D3(BJ)": -22.4, "r²SCAN-D4": -36.9, "LC-ωPBE-D3(BJ)": -29.0, "ωB97M-V in C-PCM": -27.3}, "energy_without_thermal_terms_by_ωB97M-V_kJ_per_mol": -117.1, "note": "By ωB97M-V, with the thermal terms, it lies under a neighbouring minimum, and so is no barrier from that side.", "centre": "Si6", "centre's_charge": 1.92, "centre's_neighbours": [{"atoms": "Si6–O5", "group": "O(Si), which leaves", "length_ang": 1.846, "bond_order": 0.45, "charge": -1.0, "hydrogen_bonds_accepted": 1}, {"atoms": "Si6–F7", "group": "F", "length_ang": 1.714, "bond_order": 0.5, "charge": -0.66, "hydrogen_bonds_accepted": 0, "angle_from_the_leaving_atom": 176}, {"atoms": "Si6–F8", "group": "F", "length_ang": 1.7, "bond_order": 0.51, "charge": -0.65, "hydrogen_bonds_accepted": 0, "angle_from_the_leaving_atom": 89}, {"atoms": "Si6–F9", "group": "F", "length_ang": 1.741, "bond_order": 0.47, "charge": -0.64, "hydrogen_bonds_accepted": 0, "angle_from_the_leaving_atom": 87}, {"atoms": "Si6–O10", "group": "OH", "length_ang": 1.768, "bond_order": 0.54, "charge": -0.88, "hydrogen_bonds_accepted": 1, "angle_from_the_leaving_atom": 92}, {"atoms": "Si6–O11", "group": "OH", "length_ang": 1.776, "bond_order": 0.54, "charge": -0.91, "hydrogen_bonds_accepted": 1, "angle_from_the_leaving_atom": 89}], "other_changing_bonds": [{"atoms": "O10–H19", "length_ang": 1.503, "bond_order": 0.2}, {"atoms": "O12–H18", "length_ang": 1.294, "bond_order": 0.35}, {"atoms": "O12–H19", "length_ang": 1.036, "bond_order": 0.64}, {"atoms": "O13–H18", "length_ang": 1.138, "bond_order": 0.49}]}, {"point": "intermediate 4", "what": "an adduct", "molecules": "Si₂H₄O₅F₄²⁻ + H₃O⁺ + H₂O", "free_energy_at_25_C_kJ_per_mol": {"ωB97M-V": -27.7, "PBE0-D3(BJ)": -19.9, "r²SCAN-D4": -33.8, "LC-ωPBE-D3(BJ)": -26.7, "ωB97M-V in C-PCM": -26.1}, "energy_without_thermal_terms_by_ωB97M-V_kJ_per_mol": -118.0, "centre": "Si6", "centre's_charge": 1.92, "centre's_neighbours": [{"atoms": "Si6–O5", "group": "O(Si), which leaves", "length_ang": 1.864, "bond_order": 0.43, "charge": -0.98, "hydrogen_bonds_accepted": 1}, {"atoms": "Si6–F7", "group": "F", "length_ang": 1.711, "bond_order": 0.5, "charge": -0.66, "hydrogen_bonds_accepted": 0, "angle_from_the_leaving_atom": 175}, {"atoms": "Si6–F8", "group": "F", "length_ang": 1.699, "bond_order": 0.51, "charge": -0.65, "hydrogen_bonds_accepted": 0, "angle_from_the_leaving_atom": 89}, {"atoms": "Si6–F9", "group": "F", "length_ang": 1.74, "bond_order": 0.47, "charge": -0.64, "hydrogen_bonds_accepted": 0, "angle_from_the_leaving_atom": 86}, {"atoms": "Si6–O10", "group": "OH", "length_ang": 1.758, "bond_order": 0.55, "charge": -0.89, "hydrogen_bonds_accepted": 1, "angle_from_the_leaving_atom": 91}, {"atoms": "Si6–O11", "group": "OH", "length_ang": 1.776, "bond_order": 0.54, "charge": -0.91, "hydrogen_bonds_accepted": 1, "angle_from_the_leaving_atom": 88}]}, {"point": "saddle 6", "what": "Between the two ends of its descents, Si6–O5 breaks and H21 moves from O13 to O5.", "unstable_mode_per_cm": "414i", "that_mode_mostly_changes": ["O5–H21", "O13–H21"], "free_energy_at_25_C_kJ_per_mol": {"ωB97M-V": -31.4, "PBE0-D3(BJ)": -23.2, "r²SCAN-D4": -37.5, "LC-ωPBE-D3(BJ)": -29.8, "ωB97M-V in C-PCM": -29.9}, "energy_without_thermal_terms_by_ωB97M-V_kJ_per_mol": -118.7, "note": "By ωB97M-V, with the thermal terms, it lies under a neighbouring minimum, and so is no barrier from that side.", "centre": "Si6", "centre's_charge": 1.93, "centre's_neighbours": [{"atoms": "Si6–O5", "group": "O(Si), which leaves", "length_ang": 1.895, "bond_order": 0.4, "charge": -0.94, "hydrogen_bonds_accepted": 1}, {"atoms": "Si6–F7", "group": "F", "length_ang": 1.703, "bond_order": 0.51, "charge": -0.65, "hydrogen_bonds_accepted": 0, "angle_from_the_leaving_atom": 177}, {"atoms": "Si6–F8", "group": "F", "length_ang": 1.722, "bond_order": 0.47, "charge": -0.64, "hydrogen_bonds_accepted": 0, "angle_from_the_leaving_atom": 87}, {"atoms": "Si6–F9", "group": "F", "length_ang": 1.704, "bond_order": 0.5, "charge": -0.65, "hydrogen_bonds_accepted": 0, "angle_from_the_leaving_atom": 88}, {"atoms": "Si6–O10", "group": "OH", "length_ang": 1.762, "bond_order": 0.57, "charge": -0.89, "hydrogen_bonds_accepted": 1, "angle_from_the_leaving_atom": 86}, {"atoms": "Si6–O11", "group": "OH", "length_ang": 1.77, "bond_order": 0.56, "charge": -0.9, "hydrogen_bonds_accepted": 1, "angle_from_the_leaving_atom": 90}], "other_changing_bonds": [{"atoms": "O5–H21", "length_ang": 1.254, "bond_order": 0.36}, {"atoms": "O13–H21", "length_ang": 1.164, "bond_order": 0.46}]}, "the products' complex"], "barrier_at_25_C_kJ_per_mol": {"ωB97M-V": 70.3, "PBE0-D3(BJ)": 71.1, "r²SCAN-D4": 61.8, "LC-ωPBE-D3(BJ)": 66.9, "ωB97M-V in C-PCM": 78.0}}, "net_reaction": {"about": "That bond's reaction with the neutral reagent, between separate molecules in the continuum with no explicit water, each at 1 mol/L but for water, which is pure. Against eight measured equilibria, ωB97M-V's net reactions are 28 kJ/mol (109%) too favourable for the four in which HF replaces a borate's OH, and 6 (47%) off on average for the rest.", "smiles": "O + O[Si](O)(F)O[Si](F)(F)F >> O[Si](F)(F)F + O[Si](O)(O)F", "free_energy_at_25_C_kJ_per_mol": {"ωB97M-V": -4.3, "PBE0-D3(BJ)": -3.7, "r²SCAN-D4": -4.2, "LC-ωPBE-D3(BJ)": -2.7, "CCSD(T)": -1.4, "ωB97M-V in C-PCM": -3.3}, "energy_without_thermal_terms_by_ωB97M-V_kJ_per_mol": 13.5}, "other_saddles_or_held_points": {"about": "These are the structures' own B3LYP-D4 energies, with no thermal terms, above the reactants' complex. None is on the paths above.", "list": [{"between": ["the reactants' complex", "intermediate 2"], "is_a_saddle": true, "energy_kJ_per_mol": 6.3, "changing_bonds_ang": ["Si–O 2.27"]}, {"between": ["the products' complex", "an adduct"], "is_a_saddle": true, "energy_kJ_per_mol": 19.6, "changing_bonds_ang": ["O–H 1.54", "O–Si 2.19", "O–H 1.02"]}, {"between": ["intermediate 2", "an adduct"], "is_a_saddle": true, "energy_kJ_per_mol": 26.7, "changing_bonds_ang": ["O–H 1.18", "O–H 1.24", "O–H 1.58"]}]}, "starts_in_the_search": 9951, "doubts": ["Some of these results are doubtful; see the notes after them."], "series": ["SiF₃ bound to another Si through O, in which what changes is the group that leaves", "SiF₃–OSi(OH)₂F with each etchant"], "structures_ang": {"the separate cluster": ["O -1.626 -0.254 -1.285", "Si -0.560 0.776 -0.657", "O 0.431 1.344 -1.794", "F -1.292 1.997 0.077", "O 0.223 -0.018 0.522", "Si 0.811 -1.156 1.448", "F -0.215 -2.343 1.649", "F 2.135 -1.773 0.841", "F 1.168 -0.588 2.879", "H -2.148 -0.030 -2.071", "H 1.074 2.046 -1.608"], "the reactants' complex": ["O 0.790 0.461 -2.099", "Si 1.568 -0.398 -0.954", "O 0.811 -1.617 -0.319", "F 2.971 -0.805 -1.658", "O 2.103 0.679 0.203", "Si 1.946 1.732 1.355", "F 1.795 1.066 2.787", "F 0.680 2.676 1.169", "F 3.206 2.690 1.444", "O -1.450 -2.440 -1.459", "O -0.722 -1.008 1.759", "O -1.995 1.166 0.728", "O -1.874 0.270 -1.890", "H -0.210 0.435 -2.072", "H -1.992 -2.822 -0.753", "H -0.585 -2.188 -1.019", "H -0.163 -0.883 2.540", "H -0.098 -1.268 1.018", "H -1.392 1.921 0.802", "H -1.515 0.416 1.165", "H -1.887 -0.710 -1.770", "H -1.988 0.627 -0.976"], "saddle 1": ["O 0.770 -0.431 -1.661", "Si 0.500 -1.547 -0.592", "O 1.368 -1.494 0.794", "F 0.803 -3.040 -1.149", "O -1.107 -1.657 -0.183", "Si -2.295 -1.446 0.834", "F -1.905 -1.187 2.352", "F -3.431 -0.445 0.354", "F -3.089 -2.837 0.919", "O -1.246 1.087 0.922", "O -1.061 1.478 -1.838", "O 1.530 1.119 1.530", "O 2.362 1.581 -0.999", "H 1.811 0.796 -1.300", "H 1.499 -0.595 1.183", "H -1.223 1.336 -0.029", "H -1.848 1.126 -2.279", "H -0.396 0.728 -1.848", "H 2.045 1.503 2.255", "H 1.950 1.428 0.684", "H 3.282 1.329 -1.170", "H -0.318 1.169 1.222"], "intermediate 1": ["O 0.787 -0.425 -1.740", "Si 0.568 -1.594 -0.705", "O 1.662 -1.675 0.525", "F 0.719 -3.057 -1.389", "O -0.939 -1.630 -0.052", "Si -2.030 -0.946 0.939", "F -1.657 -0.770 2.515", "F -3.359 -0.293 0.265", "F -2.856 -2.359 1.264", "O -1.305 0.775 0.753", "O -1.051 1.422 -1.735", "O 1.211 0.932 1.521", "O 2.257 1.609 -0.858", "H 1.771 0.825 -1.255", "H 1.694 -0.863 1.073", "H -1.285 1.114 -0.210", "H -1.811 1.169 -2.281", "H -0.360 0.692 -1.862", "H 1.471 1.434 2.308", "H 1.691 1.334 0.746", "H 3.198 1.401 -0.946", "H -0.379 0.905 1.124"], "saddle 2": ["O 1.795 -0.381 -1.633", "Si 1.630 -0.893 -0.080", "O 0.408 -1.877 0.166", "F 3.044 -1.632 0.199", "O 1.641 0.396 0.923", "Si 0.850 1.764 1.371", "F 0.800 2.985 0.271", "F 2.225 2.469 2.042", "F 0.169 1.757 2.865", "O -1.433 -1.854 -1.826", "O -1.418 -0.945 1.511", "O -0.760 1.257 0.772", "O -0.739 0.773 -1.926", "H 1.009 0.104 -1.968", "H -2.283 -2.060 -1.410", "H -0.758 -1.961 -1.101", "H -0.607 -1.449 0.985", "H -1.275 -1.055 2.465", "H -1.164 0.167 1.207", "H -0.838 1.216 -0.213", "H -1.127 1.335 -2.613", "H -1.170 -0.116 -2.008"], "intermediate 2": ["O 2.673 0.902 0.310", "Si 1.167 1.407 0.622", "O 0.564 2.269 -0.610", "F 1.354 2.394 1.887", "O 0.212 0.177 1.053", "Si -1.357 -0.153 1.480", "F -1.686 1.469 1.844", "F -1.095 -1.829 1.157", "F -1.652 -0.552 3.041", "O -2.578 -0.108 0.336", "O 2.781 -1.136 -1.390", "O -2.025 2.074 -1.275", "O 1.020 -2.861 -0.239", "H -2.715 -0.941 -0.138", "H -0.403 2.215 -0.851", "H 0.267 -2.452 0.239", "H 2.107 -1.768 -1.028", "H 2.764 0.156 -0.350", "H -2.343 1.284 -0.778", "H -2.116 1.840 -2.211", "H 0.617 -3.510 -0.835", "H 2.445 -0.878 -2.262"], "saddle 3": ["O -0.238 -2.295 1.524", "Si -0.199 -2.242 -0.106", "O -1.656 -1.918 -0.770", "F 0.116 -3.767 -0.531", "O 0.946 -1.266 -0.633", "Si 1.294 0.166 -1.495", "F 1.250 1.673 -2.268", "F 0.556 -0.466 -2.864", "F 2.852 -0.193 -1.900", "O 1.512 0.979 0.002", "O -1.141 0.703 -1.125", "O 0.374 0.234 2.269", "O -1.792 1.647 1.343", "H -1.660 2.596 1.493", "H -1.725 -0.965 -1.023", "H 1.612 1.936 -0.095", "H -1.465 1.278 -1.834", "H -1.378 1.151 -0.272", "H 0.916 0.451 3.042", "H 0.896 0.521 1.464", "H -1.054 1.207 1.828", "H -0.016 -1.429 1.953"], "intermediate 3": ["O -1.122 -2.281 0.889", "Si -0.101 -2.153 -0.372", "O -0.879 -2.375 -1.798", "F 0.873 -3.430 -0.187", "O 0.766 -0.816 -0.379", "Si 0.872 0.630 -1.324", "F 1.066 2.156 -2.063", "F 0.298 -0.088 -2.770", "F 2.470 0.258 -1.758", "O 1.635 1.463 0.257", "O -0.739 1.090 -0.811", "O 0.571 0.866 2.577", "O -1.814 0.260 1.426", "H -1.518 -1.419 1.178", "H -0.630 -1.697 -2.458", "H 1.637 2.432 0.209", "H -1.021 1.939 -1.177", "H -1.493 0.652 0.555", "H 0.955 0.053 2.939", "H 1.226 1.213 1.149", "H -2.698 0.619 1.594", "H -0.355 0.627 2.323"], "saddle 4": ["O 2.211 -1.951 -1.089", "Si 1.863 -1.132 0.287", "O 1.722 -2.106 1.585", "F 3.199 -0.244 0.469", "O 0.604 -0.132 0.201", "Si -1.172 -0.676 0.392", "F -0.727 -2.160 -0.355", "F -1.523 0.820 1.113", "F -2.797 -1.193 0.541", "O -1.538 0.035 -1.195", "O -0.775 -1.406 1.960", "O -0.961 2.445 -1.703", "O 0.956 2.331 -0.239", "H 1.491 -2.503 -1.433", "H 0.790 -1.977 1.943", "H -1.263 -0.540 -1.921", "H -0.886 -0.770 2.679", "H 0.837 2.844 0.577", "H -1.667 3.021 -1.369", "H -1.263 1.465 -1.526", "H 0.851 1.326 0.009", "H 0.047 2.503 -0.928"], "the products' complex": ["O 0.263 0.533 -2.372", "Si 0.198 -1.077 -2.206", "O -0.946 -1.571 -1.166", "F -0.257 -1.714 -3.618", "O 1.674 -1.701 -1.955", "Si -0.476 0.269 2.100", "F 0.693 0.617 0.907", "F 0.645 0.566 3.258", "F -1.625 -0.080 3.309", "O -0.591 -1.282 1.474", "O 2.930 -0.755 0.217", "O -1.574 2.030 -1.170", "O -1.391 1.541 1.517", "H -0.433 1.103 -1.934", "H -0.797 -1.474 -0.189", "H -1.215 -1.856 1.944", "H 3.648 -0.134 0.018", "H 2.203 -0.201 0.573", "H -1.416 2.976 -1.309", "H -1.501 1.896 -0.193", "H -2.234 1.673 1.977", "H 2.201 -1.361 -1.181"], "saddle 5": ["O -0.042 -0.281 3.093", "Si -0.121 0.952 2.033", "O -1.434 1.908 2.240", "F 1.075 1.978 2.382", "O 0.104 0.408 0.528", "Si -0.818 -1.026 -0.180", "F -1.774 -2.326 -0.755", "F -1.369 -0.026 -1.440", "F -2.165 -0.512 0.797", "O 0.551 -1.466 -1.208", "O -0.201 -2.028 1.151", "O 1.685 0.173 -2.771", "O 1.230 1.923 -1.160", "H -0.085 -1.130 2.557", "H -2.262 1.502 1.934", "H 1.181 -2.022 -0.731", "H -0.730 -2.831 1.253", "H 1.461 1.184 -1.995", "H 1.220 -0.557 -2.201", "H 1.166 0.262 -3.586", "H 0.587 2.574 -1.489", "H 0.742 1.341 -0.451"], "intermediate 4": ["O -0.047 -0.271 3.086", "Si -0.125 0.964 2.031", "O -1.440 1.918 2.227", "F 1.068 1.993 2.379", "O 0.112 0.418 0.524", "Si -0.815 -1.035 -0.185", "F -1.776 -2.334 -0.747", "F -1.369 -0.032 -1.439", "F -2.151 -0.509 0.799", "O 0.551 -1.467 -1.204", "O -0.195 -2.022 1.156", "O 1.695 0.161 -2.839", "O 1.231 1.893 -1.123", "H -0.086 -1.120 2.548", "H -2.268 1.509 1.927", "H 1.175 -2.033 -0.730", "H -0.731 -2.818 1.275", "H 1.448 1.247 -1.940", "H 1.238 -0.548 -2.267", "H 1.158 0.246 -3.643", "H 0.600 2.567 -1.431", "H 0.727 1.275 -0.406"], "saddle 6": ["O 2.492 1.680 0.834", "Si 1.226 0.955 1.566", "O 1.643 -0.168 2.660", "F 0.537 2.190 2.336", "O 0.105 0.339 0.558", "Si 0.344 -1.342 -0.285", "F 0.587 -2.810 -1.113", "F 2.035 -1.024 -0.213", "F -1.343 -1.563 -0.199", "O 0.205 -0.473 -1.812", "O 0.530 -2.111 1.299", "O -1.930 0.943 -2.363", "O -2.007 1.435 0.136", "H 2.998 1.112 0.230", "H 1.279 -1.052 2.343", "H 0.412 -1.058 -2.554", "H -0.324 -2.390 1.654", "H -2.101 1.320 -0.883", "H -2.642 0.357 -2.662", "H -1.126 0.349 -2.219", "H -0.988 0.924 0.373", "H -1.930 2.387 0.314"]}, "notes_on_the_results": {"doubts": ["For saddle 1: the surface is so flat that the vibrations don't confirm it as a saddle."]}, "run_times": ["search by a learned potential (OrbMol-v2) plus a model of solvation, 3 runs (11 to 22 atoms): 83 to 1,241 s each on 16 vCPUs (AMD EPYC).", "convergence of saddles, with the descents to their ends, by B3LYP-D4 in C-PCM water, in PySCF, 9 runs (22 atoms): 340 to 749 s each on 8 vCPUs (AMD EPYC, Intel Xeon).", "relaxation of the lowest candidates by B3LYP-D4 in C-PCM water, in PySCF, 7 runs (22 atoms): 36 to 561 s each on 8 vCPUs (AMD EPYC, Intel Xeon).", "vibrations by B3LYP-D4 in C-PCM water, in PySCF, 13 runs (11 to 22 atoms): 98 to 960 s each on 16 vCPUs (AMD EPYC, Intel Xeon).", "def2-TZVPD single points in PySCF, in four functionals in SMD water, and in ωB97M-V also in C-PCM and a vacuum, 20 runs (3 to 22 atoms): 18 to 1,117 s each on 4 vCPUs (AMD EPYC, Intel Xeon).", "relaxation of the lowest candidates by B3LYP-D4 in C-PCM water, in PySCF, 5 runs (3 to 11 atoms): 16 to 410 s each on 4 vCPUs (AMD EPYC).", "vibrations by B3LYP-D4 in C-PCM water, in PySCF, 4 runs (3 to 11 atoms): 7 to 101 s each on 4 vCPUs (AMD EPYC).", "search by a learned potential (OrbMol-v2) plus a model of solvation, 3 runs (3 to 8 atoms): 10 to 142 s each on 4 vCPUs (AMD EPYC)."]}